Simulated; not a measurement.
{"formula": "Mg4RhPt2Au", "space_group": "R-3m", "property": "Mössbauer parameters", "of": {"nucleus": "197Au"}, "method": {"name": "r²SCAN", "program": "dft", "known_error": "Those of linear gold(I) were 11 to 38% too small, and those of square-planar gold(III) up to 1.9 mm/s off, most of all where the measured one is near zero."}, "notes": ["Spin–orbit coupling is left out, which can move the gradients at and beside Pt and Au. In our tests it moved some heavy elements' by next to nothing, and Bi's in Bi₂Se₃ by over half.", "The line was fitted to shifts from −1.47 to +2.45 mm/s, so one outside that range may be further off."], "structure": {"cell": {"a": 4.46, "c": 21.816}, "sites": [["Mg", "6c", 0, 0, 0.1224], ["Mg", "6c", 0, 0, 0.3727], ["Rh", "3a", 0, 0, 0], ["Pt", "6c", 0, 0, 0.2503], ["Au", "3b", 0, 0, 0.5]], "relaxed_in": "r²SCAN", "starting_structure": "a calculated one from the Alexandria database"}, "values": {"sites": {"Au": {"isomer_shift_mm_per_s": null, "quadrupole_splitting_mm_per_s": 0.24, "Vzz_1e21_V_per_m2": 2.28, "asymmetry": 0, "Vzz_axis": "along c (towards a neighbouring Mg)"}}}, "ground_state": {"method": "r²SCAN", "program": "dft", "energy_above_hull_meV_per_atom": 32, "magnetic_order": "none"}, "notes_on_the_results": {"notes": ["The parameters are for atoms at rest. Velocities are for the γ ray of 77.3 keV. The splitting has the sign of eQVzz, for the ground level's tabulated quadrupole moment Q of +547 mb (Stone, IAEA, INDC(NDS)-0833, 2021).", "At Au the isomer shift comes out as +3.38 mm/s.", "At Au, a coarser mesh of k-points changes the quadrupole splitting by 0.02 mm/s.", "By Löwdin's projections in the DFT code, Au's d orbitals hold 9.80 electrons, and dxy + dx²−y² − (dxz + dyz)/2 − dz² is 0.00, with z along the axis of Vzz. These counts move charge from anions to cations, so they compare only between sites with like neighbours, and to about 0.03 electron. A positive imbalance makes Vzz more positive, but uneven p orbitals, which aren't counted, often outweigh it.", "The isomer shift is against a source in Pt, from the density at the nucleus by a straight line that is fitted to the measured shifts of 12 sites. It misses those by nearly a fifth of their range, so the shift isn't given as a value."]}, "run_times": {"this_property": ["r²SCAN single point with electric field gradients (8 atoms, 2,916 k-points): 70 s on 4 vCPUs (Intel Xeon).", "r²SCAN single point with electric field gradients on a coarser k-mesh as a check (8 atoms, 1,372 k-points): 60 s on 4 vCPUs (Intel Xeon).", "r²SCAN single point (8 atoms, 864 k-points): 22 s on 4 vCPUs (AMD EPYC).", "Together these used 10 vCPU-minutes."]}}